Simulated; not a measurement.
{"formula": "ZnZr(SO4)3", "space_group": "R3c", "property": "Seebeck coefficient against doping and temperature", "of": {"carriers": "holes"}, "method": {"name": "Boltzmann equation at a constant relaxation time, on r²SCAN's bands with spin–orbit coupling", "program": "The DFT code and BoltzTraP2 26.3.1", "known_error": "In our only tests with gaps over 1 eV in r²SCAN, on three oxides and TiCoSb, whose gaps reach 2.2 eV, it fell short of all 14 measured coefficients, typically by a third."}, "notes": ["BoltzTraP2 interpolated the bands from 16 k-points that symmetry leaves distinct, and misses further points near the edges by about 3 meV.", "Each mass is that of one parabolic band with as many holes and the same conductivity or Seebeck coefficient.", "The values without an axis are for grains of all orientations side by side.", "While one sign of carrier conducts, the coefficient depends on how the relaxation time changes with energy, and not on its length. The second set of values has scattering in proportion to the density of states, which in doped crystals missed measurements by more, nearly always falling short, and sometimes had the wrong sign.", "Doping only moves the Fermi level in the static crystal's bands, which is crude at 10²¹ per cm³. Phonon drag and polarons are left out, and whether the crystal can be so doped or so heated isn't calculated.", "The remaining notes are on the crystal's structure and ground state.", "The gap in r²SCAN is typically 20 to 30% too narrow, by our tests."], "caution": "Some of these results are doubtful; see the notes after them.", "values": {"net_doping_per_cm3": [1e+18, 1e+19, 1e+20, 1e+21], "seebeck_coefficient_microvolt_per_K": {"300 K": [745, 547, 348, 148], "600 K": [790, 592, 393, 192], "900 K": [817, 619, 420, 220]}, "seebeck_coefficient_with_scattering_by_density_of_states_microvolt_per_K": {"300 K": [719, 521, 323, 132], "600 K": [783, 584, 386, 189], "900 K": [813, 614, 416, 217]}, "seebeck_coefficient_by_axis_microvolt_per_K": {"a": {"300 K": [749, 550, 352, 153], "600 K": [800, 601, 403, 204], "900 K": [827, 629, 430, 231]}, "c": {"300 K": [741, 543, 344, 142], "600 K": [778, 579, 380, 178], "900 K": [802, 604, 405, 204]}}, "conductivity_over_relaxation_time_1e18_per_ohm_m_s": {"300 K": [0.0039, 0.039, 0.38, 3.3], "600 K": [0.0024, 0.024, 0.23, 2.1], "900 K": [0.0017, 0.017, 0.16, 1.5]}, "conductivity_over_relaxation_time_by_axis_1e18_per_ohm_m_s": {"a": {"300 K": [0.0031, 0.031, 0.31, 2.7], "600 K": [0.002, 0.02, 0.2, 1.8], "900 K": [0.0015, 0.015, 0.15, 1.4]}, "c": {"300 K": [0.0054, 0.054, 0.53, 4.6], "600 K": [0.0031, 0.031, 0.3, 2.7], "900 K": [0.002, 0.02, 0.2, 1.8]}}, "fermi_level_below_the_valence_band_top_eV": {"300 K": [-0.18, -0.12, -0.06, 0.01], "600 K": [-0.4, -0.28, -0.16, -0.03], "900 K": [-0.64, -0.46, -0.28, -0.09]}, "conductivity_mass_in_electron_masses": {"300 K": [7.3, 7.3, 7.4, 8.5], "600 K": [12, 12, 12, 13], "900 K": [17, 17, 17, 19]}, "seebeck_mass_in_electron_masses": {"300 K": [7.0, 7.0, 6.9, 6.0], "600 K": [5.0, 5.0, 4.9, 4.5], "900 K": [4.1, 4.1, 4.1, 3.8]}, "highest_power_factor_over_relaxation_time_1e10_W_per_m_K2_s": {"300 K": 7.9, "600 K": 7.8, "900 K": 7.3}, "doping_at_that_power_factor_per_cm3": {"300 K": 6e+20, "600 K": 9e+20, "900 K": 1e+21}, "seebeck_coefficient_at_that_power_factor_microvolt_per_K": {"300 K": 192, "600 K": 199, "900 K": 220}, "gap_of_these_bands_eV": 4.66}, "structure": {"cell": {"a": 8.74, "c": 22.583}, "sites": [["Zn", "6a", 0, 0, 0.0005], ["Zr", "6a", 0, 0, 0.2105], ["S", "18b", 0.0121, 0.2945, 0.1021], ["O", "18b", 0.0285, 0.2083, 0.7615], ["O", "18b", 0.0384, 0.2132, 0.0501], ["O", "18b", 0.1534, 0.4644, 0.8222], ["O", "18b", 0.1598, 0.4693, 0.112]], "relaxed_in": "r²SCAN", "starting_structure": "a calculated one from the Materials Project"}, "ground_state": {"method": "r²SCAN", "program": "dft", "energy_above_hull_meV_per_atom": 0, "magnetic_order": "none"}, "notes_on_the_results": {"notes": ["The holes are so heavy that they may hop rather than move in bands, which the calculation assumes.", "The bands have a gap of 4.66 eV, against a gap of 4.67 eV without spin–orbit coupling.", "Within 0.3 eV of their top, the valence bands have maxima at Γ (one valley, shared by 2 bands), at Γ (one valley, 0.07 eV lower) and at the zone-boundary point k = (0, 0, 1.5) (one valley, shared by 3 bands, 0.22 eV lower). Here k is in the reciprocal axes of the conventional cell. Valleys with a barrier of under 15 meV between them count as one.", "The highest power factor is sought among the dopings of 10¹⁷ to 10²¹ per cm³ that give the coefficient the carriers' own sign, and leave the Fermi level within 0.5 eV of the gap. At 900 K it is still rising at one of those limits."]}, "run_times": {"this_property": ["r²SCAN+SOC single point with band energies, 2 runs (34 atoms, 25 k-points): 49 s (bands at 24 k-points) and 79 s (bands at 16 k-points) on 16 vCPUs (Intel Xeon).", "BoltzTraP2, band interpolation and Boltzmann transport (34 atoms, 48 bands, 16 irreducible k-points): 8 s on 4 vCPUs (AMD EPYC).", "BoltzTraP2, band interpolation and search for valleys (34 atoms, 48 bands, 16 irreducible k-points): 2 s on 4 vCPUs (AMD EPYC).", "Together these used 35 vCPU-minutes."]}}